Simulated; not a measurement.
{"formula": "SrMgSi", "space_group": "Pnma", "property": "point defect", "of": {"defect": "Mg on Sr's site"}, "method": {"name": "r²SCAN supercell at one k-point, searched from several starting structures in PBEsol, corrected for its size, and set against HSE06's band edges", "program": "VASP 6.6.1, with our DFT code for the band edges and the permittivity, and pydefect 0.10.1 for the correction"}, "notes": ["Charges from +2 to −2 were calculated, in a supercell of 48 atoms whose images lie 11.5 Å apart. There, at one mean-value k-point, away from Γ, VASP relaxed 15 defect structures with PBEsol, and then, with r²SCAN, the best at each charge that the defect held. A relaxation stops, often at its first step in the second functional, once it is predicted to gain under 4 meV more in the first or 8 meV in the second, and that gain is counted. One that runs out of steps may have up to 50 meV left. The size correction (after Kumagai and Oba) uses a static permittivity of 24 to 30 by axis, from our DFT code's perturbation theory with r²SCAN. That functional gives this crystal a direct gap of only 0.27 eV, so the permittivity is a rough one, from a coarse k-mesh that avoids the points of high symmetry.", "Aligned by the mean electrostatic potential, HSE06's valence-band top lies 0.16 eV below r²SCAN's, and its conduction-band bottom 0.04 eV below r²SCAN's, whose gap is 0.23 eV with the supercell's settings. Unless it is said below, a deep level stays put while those edges move, so its depth changes by that edge's shift.", "An electron that might trap itself beside it wasn't sought. Only the nearest neighbours are listed, so longer bonds may be left out.", "The remaining notes are on the crystal's structure and ground state.", "A real form can lie above another if it is made at high pressure or temperature. DFT can also misrank two forms, as r²SCAN puts rutile above anatase, and hcp Co above bcc."], "caution": "The crystal's structure or ground state is in some doubt; see the notes after the results.", "values": {"host_band_gap_eV": 0.35, "stable_charges": [0], "transition_levels": [], "formation_energy_with_fermi_level_at_valence_band_top_eV": {"0": 0.63}, "formation_energy_with_fermi_level_in_mid_gap_eV": 0.63, "growth_for_these_energies": {"favours_the_defect": "most", "chemical_potentials_from_elements_at_0_K_eV": {"Mg": 0.0, "Sr": -0.74}, "in_equilibrium_with": ["solid Sr₅Mg₁₉Si₁₂ from OQMD"]}, "opposite_growth": {"chemical_potentials_from_elements_at_0_K_eV": {"Mg": -0.11, "Sr": -0.11}, "in_equilibrium_with": ["solid Sr₂Si from the Materials Project"], "adds_to_formation_energy_eV": 0.75}}, "structure": {"cell": {"a": 7.82, "b": 4.597, "c": 8.476}, "sites": [["Sr", "4c", 0.0139, 0.25, 0.1843], ["Mg", "4c", 0.1427, 0.25, 0.5646], ["Si", "4c", 0.2824, 0.25, 0.8923]], "relaxed_in": "r²SCAN", "starting_structure": "a calculated one from the Materials Project"}, "ground_state": {"method": "r²SCAN", "program": "our DFT code", "energy_above_hull_meV_per_atom": 12, "magnetic_order": "none"}, "notes_on_the_results": {"notes": ["The defect is neutral at every Fermi level, with no level in the gap.", "At a charge of 0, it has 5 Si at 2.89 to 3.45 Å, 6 Mg at 3.33 to 3.63 Å and 2 Sr at 3.75 Å, where Sr had 5 Si at 3.25 to 3.33 Å, 6 Mg at 3.36 to 3.68 Å and 2 Sr at 3.88 Å, and lies 0.3 Å off the site.", "The remaining notes are on the crystal's structure and ground state.", "The crystal lies 12 meV per atom above another structure of this formula, one built by analogy with a form of BaMgSi, in space group P4/nmm.", "In r²SCAN, a gap as narrow as this crystal's is often half the real one, or less."], "on_the_method": {"known_error": "This sort of defect wasn't checked systematically, but donors' levels deeper than 0.1 eV were 0.4 eV from measured ones on average, and anion vacancies' 0.6 eV; formation energies were 0.5 eV off for Schottky and Frenkel pairs, nearly all in halides, and a like calculation of neutral oxygen vacancies was 0.8 eV off."}}, "run_times": {"this_property": ["Our DFT code, r²SCAN single point (12 atoms, 45 k-points): 5 s on 4 vCPUs (AMD EPYC).", "Our DFT code, HSE06 single point with band energies, 2 runs (12 atoms, 54 k-points, bands at 4 k-points): 80 to 91 s each on 16 vCPUs (Intel Xeon).", "Our DFT code, r²SCAN single point with band energies (12 atoms, 72 k-points, bands at 4 k-points): 7 s on 4 vCPUs (AMD EPYC).", "Our DFT code, r²SCAN DFPT permittivity and Born charges with their ground state (12 atoms, 45 k-points): 98 s on 16 vCPUs (Intel Xeon).", "Our DFT code, r²SCAN DFPT Γ-point phonons with their ground state (12 atoms, 45 k-points): 7.0 min on 16 vCPUs (Intel Xeon).", "pydefect, finite-size charge corrections, 12 runs: 2 to 5 s each on 4 vCPUs, summing to 33 s.", "Its runs, timed or not, include those on the perfect crystal, and any on an element, but not those behind its hull of competing phases."]}}